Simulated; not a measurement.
{"material": "amorphous Co₇₄Mo₁₃Sc₁₃", "nominal_atomic_percent": {"Co": 74.0, "Mo": 13.0, "Sc": 13.0}, "how_its_cells_were_made": "The learned potential PET-OMat-S 1.0 cooled 4 melts of about 100 atoms (starting temperature 1700 to 2000 K) at 13 to 16 K/ps, with its pressure corrected to DFT's, to 45% of their starting temperature, and then to 300 K in a few ps. VASP, in r²SCAN at one k-point, with collinear spin from a ferromagnetic start, then relaxed each glass's atoms and volume at 0 K. So fast a quench leaves more disorder than a real glass has, and the composition may really crystallise or unmix.", "cell": "Number 2 of 4. One cell's values scatter about the glass's.", "atoms_in_the_cell": {"Co": 75, "Mo": 13, "Sc": 13}, "structure": {"method": "A learned potential's quench, relaxed in r²SCAN by VASP.", "cubic_cell_side_angstrom": 10.904, "positions_angstrom": {"Co": [[10.2, 8.87, 2.46], [5.23, 9.53, 5.65], [9.57, 1.24, 8.02], [3.89, 5.09, 4.59], [5.71, 3.47, 5.68], [8.85, 3.9, 7.09], [10.51, 5.54, 3.88], [7.89, 9.53, 2.76], [2.23, 5.82, 3.07], [4.04, 9.18, 1.21], [3.56, 4.2, 9.12], [1.65, 1.52, 3.59], [4.58, 7.17, 6.15], [2.5, 2.81, 7.35], [10.89, 3.89, 0.4], [7.36, 8.09, 9.36], [2.96, 6.85, 1.0], [2.48, 4.38, 0.74], [6.45, 7.99, 4.14], [2.83, 10.7, 2.45], [1.69, 8.67, 1.87], [10.5, 5.21, 8.93], [0.61, 8.67, 6.01], [5.52, 10.27, 3.11], [2.9, 8.92, 6.23], [8.91, 9.94, 9.66], [1.43, 1.02, 8.48], [8.61, 8.26, 0.62], [8.66, 2.63, 0.7], [1.25, 9.83, 4.02], [7.12, 4.11, 1.66], [4.39, 1.48, 2.9], [5.58, 3.34, 3.32], [10.74, 9.35, 0.26], [1.71, 8.07, 10.35], [9.08, 0.0, 1.27], [7.45, 10.08, 5.0], [6.85, 6.49, 0.11], [2.29, 6.54, 5.77], [0.89, 3.9, 2.61], [10.04, 7.36, 9.92], [8.86, 5.24, 0.09], [5.66, 1.46, 9.68], [5.78, 6.35, 8.54], [7.18, 2.39, 7.72], [6.7, 4.93, 7.06], [4.17, 4.89, 6.89], [1.62, 5.76, 10.0], [3.16, 3.55, 2.91], [4.97, 8.76, 7.94], [4.55, 3.18, 0.82], [2.09, 2.01, 1.29], [6.47, 1.85, 1.1], [0.14, 3.09, 7.4], [10.4, 2.0, 2.23], [4.5, 5.48, 10.67], [1.68, 4.3, 5.15], [9.41, 10.17, 6.67], [4.42, 0.66, 0.81], [4.6, 10.29, 9.68], [8.21, 5.86, 8.66], [6.1, 8.1, 1.78], [0.83, 7.49, 3.97], [7.98, 1.27, 9.89], [1.25, 3.42, 9.47], [9.44, 4.19, 2.27], [4.89, 2.76, 7.79], [9.22, 3.31, 9.36], [9.88, 0.09, 3.87], [6.03, 5.81, 4.89], [8.32, 6.11, 5.72], [0.53, 10.87, 1.96], [2.65, 9.42, 8.54], [3.45, 10.85, 4.68], [1.76, 4.96, 7.58]], "Mo": [[3.48, 2.49, 5.2], [0.21, 9.82, 8.68], [6.99, 7.82, 6.68], [0.92, 7.36, 7.99], [3.17, 1.88, 9.89], [10.61, 5.68, 6.31], [5.87, 1.12, 5.15], [2.23, 10.48, 10.77], [3.35, 6.85, 8.44], [7.69, 1.31, 3.22], [4.77, 7.88, 10.31], [8.39, 1.43, 5.77], [9.31, 7.91, 7.64]], "Sc": [[8.14, 6.55, 2.61], [9.33, 8.32, 4.75], [10.76, 1.3, 10.5], [0.92, 0.5, 6.11], [0.16, 6.46, 1.3], [6.68, 10.18, 0.34], [3.67, 8.16, 3.73], [7.86, 3.99, 4.39], [5.06, 5.7, 2.25], [10.5, 2.88, 4.72], [6.59, 3.97, 9.86], [7.0, 10.55, 7.85], [3.93, 0.42, 7.3]]}}, "density": {"method": "The volume that VASP's r²SCAN gave after the learned potential's quench.", "known_error": "Against 31 measured amorphous metals it was 3% high on average, and its root-mean-square error in a change was 9%.", "g_per_cm3": 8.01}}